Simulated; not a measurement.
{"formula": "RbPSe6", "space_group": "Pca2_1", "property": "relaxed structure and formation energy", "method": {"name": "r²SCAN+rVV10", "program": "dft", "known_error": "On compounds with a large volume per atom in our tests, it missed measured formation enthalpies by 0.06 eV per atom and volumes by 1.7% on average. Its competing phases and elements may have used any of our builds. Put on one zero, their energies agreed within 0.13 meV per atom in nine of ten, but about one magnetic run in fifty ended in another state."}, "notes": ["A learned potential took the relaxation's first steps, and DFT finished it. No distortion of lower symmetry was looked for, except any that an order of spins or orbitals brings, so the crystal may be unstable against one.", "The hull is built from a list of measured and predicted phases of these elements, in the same method. Most of those were relaxed by a learned potential and then loosely by DFT, which in a few left the potential's cell as it was.", "A label such as Se1 counts that element's sites, in the structure's order.", "The formation energy is relative to bcc Rb, black P (measured enthalpies usually start from red P or else from white P, which lies higher) and trigonal Se.", "Our list of phases has no other structure of this formula, so none was compared.", "The gap in r²SCAN+rVV10 is typically 20 to 30% too narrow, by our tests."], "structure": {"cell": {"a": 11.792, "b": 6.852, "c": 11.414}, "sites": [["Rb", "4a", 0.1317, 0.185, 0], ["P", "4a", 0.1659, 0.7714, 0.3091], ["Se", "4a", 0.0833, 0.6735, 0.1348], ["Se", "4a", 0.1051, 0.2559, 0.6889], ["Se", "4a", 0.1246, 0.0749, 0.3384], ["Se", "4a", 0.1297, 0.9327, 0.6098], ["Se", "4a", 0.1354, 0.5629, 0.4477], ["Se", "4a", 0.1456, 0.7352, 0.7798]], "relaxed_in": "r²SCAN+rVV10", "before_relaxation": {"source": "a measured one from the Crystallography Open Database", "space_group": "Pca2_1", "cell": {"a": 11.776, "b": 6.858, "c": 11.46}, "sites": [["Rb", "4a", 0.1322, 0.19, 0], ["P", "4a", 0.166, 0.7753, 0.3067], ["Se", "4a", 0.0851, 0.679, 0.1334], ["Se", "4a", 0.103, 0.256, 0.6888], ["Se", "4a", 0.126, 0.0779, 0.3351], ["Se", "4a", 0.1291, 0.9362, 0.6114], ["Se", "4a", 0.1344, 0.5654, 0.4426], ["Se", "4a", 0.1461, 0.7378, 0.7781]]}}, "values": {"formation_energy_eV_per_atom": -0.418, "energy_above_hull_meV_per_atom": 0, "cohesive_energy_eV_per_atom": 2.99, "band_gap_eV": 2.11, "gap_is_direct": false, "least_direct_gap_eV": 2.13, "density_g_per_cm3": 4.25, "volume_Å3_per_atom": 28.82, "magnetic_order": "none", "dimensions_of_bonding": 3, "is_polar": true, "nearest_neighbours_Å": {"P–Se": 2.16, "Se–Se": 2.36, "Rb–Se": 3.42}, "neighbours": {"Rb": "12 Se at 3.42 to 3.98 Å [3 more Se at 4.53 to 4.64 Å]", "P": "4 Se (2 at 2.16, 1 at 2.26 and 1 at 2.31 Å)", "Se1": "1 P at 2.31 Å, 1 Se at 2.36 Å (P–Se–Se 96°) and 2 Rb at 3.73 and 3.87 Å", "Se2 and Se4": "2 Se at 2.36 to 2.41 Å (102 to 103° apart) and 2 Rb at 3.42 to 3.81 Å", "Se3": "1 P at 2.16 Å and 3 Rb (1 at 3.50, 1 at 3.94 and 1 at 3.96 Å)", "Se5": "1 P at 2.16 Å and 2 Rb at 3.64 and 3.82 Å", "Se6": "1 P at 2.26 Å, 1 Se at 2.37 Å (P–Se–Se 98°) and 1 Rb at 3.98 Å"}, "shortest_distances_of_other_pairs_Å": {"Rb–P": 4.14}, "lowest_mixture_of_other_formulas": [{"formula": "RbPSe3", "space_group": "P3_121", "share_of_atoms": 0.625, "formation_energy_eV_per_atom": -0.645, "structure_is_from": "the Materials Project"}, {"formula": "Se", "share_of_atoms": 0.375}], "energy_above_that_mixture_meV_per_atom": -15}, "measured": ["Measured at an unlisted temperature: a = 11.776 Å, b = 6.858 Å and c = 11.460 Å (Chung et al., Inorganic Chemistry, 2004; COD 4310931). The relaxed volume is 0.3% smaller. In the measured cell, the relaxed fractional coordinates put every atom within 0.05 Å of its measured place.", "Measured: volume 28.92 Å³/atom (293 K, diffraction)."], "notes_on_the_results": {"notes": ["The relaxed crystal is itself among the listed phases, one from the Materials Project, and the Materials Project or the COD lists a sample in its space group.", "No moments survive from a start with parallel spins.", "The band gap is indirect, from a point near k = (0.5, 0.09, 0.27) to the zone-boundary point k = (0.5, 0, 0). At their nearest, the two edges' k-points lie 0.17 Å⁻¹ apart. The least direct gap lies at a point near k = (0.35, 0.13, 0.04). Here k is in the reciprocal axes of the conventional cell."]}, "run_times": {"relaxation_and_ground_state": ["The learned potential PET-MAD, first guess at the structure, which DFT may not use (32 atoms): 13 s on 4 vCPUs (AMD EPYC).", "r²SCAN+rVV10 single point, 2 runs (32 atoms): 24 s (54 k-points) and 30 s (12 k-points, spin-polarised) on 16 vCPUs (AMD EPYC).", "r²SCAN+rVV10 relaxation (32 atoms, 12 k-points, 11 steps): 58 s on 16 vCPUs (AMD EPYC).", "r²SCAN+rVV10 single point with band energies, 6 runs (32 atoms, 12 k-points): from 26 s to 56 s (both of those: bands at 17 k-points) on 16 vCPUs, summing to 4.2 min.", "Together these used 99 vCPU-minutes."]}}